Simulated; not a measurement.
{"material": "amorphous SiO₂/largely crystalline HfO₂ with an oxide layer of 75% Mo and 25% Tc", "family": "dipole layers between amorphous silica and largely crystalline hafnia", "design": {"dopant": "Tc", "codopant": "Mo", "share": 75}, "added_cations_1e14_per_cm2": {"Mo": 5.44, "Tc": 1.81}, "method": "Learned potentials made this structure. NEP89 quenched the two films, and PET-MAD relaxed them, and then, with every mass set to 25 u, melted the middle of the stack at 5000 K, held it at 3200 K for 4.5 ps, cooled it to 1400 K in 9 ps and then to 100 K, and relaxed it. r²SCAN at 500 eV (PAW, Γ point, dipole correction) then relaxed it for up to 12 steps, towards 0.12 eV/Å. Atoms tagged 0 stayed where the potentials put them, and those tagged 2 moved as one body. The undoped stacks' and crystalline oxides' values were calculated beforehand in the DFT code, with the same PAW files. A threshold shift is the vacuum step of a blank, which is the same stack with a layer of HfO₂, less this stack's. In trials with Tc alone, no chain of bonds joined the silica to the hafnia in 8 of 11 cells. The shift of such a cell is that of two separate faces with the oxide between them, and not of a bonded gate stack.", "check_against_measurements": "This method missed its check: for six elements, differences between mean shifts were 0.32 V off, where 0.25 was allowed and predicting no change gives 0.44. That supports a large change's direction, and not its size. The other quantities are unchecked. No measured shift was compared for Mo. No measured shift was compared for Tc.", "limits": "There is no silicon channel, gate metal or fixed charge, and the layer was put at the interface by hand. The potentials have no explicit long-range electrostatics. PET-MAD's energies favour large dipoles more than r²SCAN's do, so it probably exaggerates differences between layers. The slab's free faces can set its gap. The melt's height is fixed by an assumed volume for each oxide, which the added thickness mostly repeats.", "note": "This is one small glass. Its step scatters from glass to glass by 0.6 to 1.2 V, depending on the layer, so only the mean of many is a prediction. A state's shares are as the DFT code divides it among the atoms, and another division would give other shares.", "zero_of_the_shifts": "The blank only adds HfO₂ to HfO₂, which should shift nothing, yet its vacuum step lies 0.26 ± 0.05 V from that of the stack with no layer, for an unknown cause. So the zero of these shifts is unsure by about that much, and those from the blank were mostly more negative than the measured ones.", "r2SCAN": {"vacuum_step_hafnia_less_silica_eV": 0.856, "slab_gap_eV": 0.326, "highest_filled_state_shares": {"Si": 0.0, "O": 0.96, "Hf": 0.04, "Mo": 0.0, "Tc": 0.0}, "lowest_empty_state_shares": {"Si": 0.02, "O": 0.41, "Hf": 0.0, "Mo": 0.55, "Tc": 0.02}, "threshold_shift_V": -2.249, "largest_force_left_eV_per_angstrom": 0.103, "dopants": {"Mo": {"effective_coordination_number": 4.09, "oxygen_bond_angstrom": 1.799, "share_of_its_oxygens_on_Si": 0.3, "share_of_its_oxygens_on_Hf": 0.48}, "Tc": {"effective_coordination_number": 3.9, "oxygen_bond_angstrom": 1.716, "share_of_its_oxygens_on_Si": 0.12, "share_of_its_oxygens_on_Hf": 0.5}}, "Si_O_Si_bridges": 43, "oxygens_on_one_Si": 10, "O_O_bonds": 0}, "structure_from_the_learned_potentials": {"cell_angstrom": [10.5, 10.5, 31.0], "elements": "Si O O O O O O O O O Si Si O Si O O O O O Si O O Si Si Si O O Si O O O O O Si Si Si Si O O O Si O Si O O Si O Si O O O O O O O Si Si O O Si O Si Si O O Si O O O O O Si Hf Hf O Hf Hf O O O Hf O Hf O O O O O O O O O O O Hf Hf O O O O O O O O O O O Hf O O O Hf O Hf Hf O Hf O O Hf O Hf Hf O O Hf O O Hf O O Hf Hf O Hf O O O Hf O Hf O O Hf O O O O O Mo O O O O Tc O O O O O O Mo O O O O O O O Mo O Mo Tc Mo Mo O O", "tags": "010010000000111110100001100110100011110101010110101010110010011000011110111212122212222222211122112221121221121212111212122211122111212111121221111111111111111111111111111111111", "positions_angstrom": [[1.001, 0.464, 6.2], [2.482, 8.016, 11.149], [0.733, 9.462, 5.573], [10.414, 1.648, 5.858], [0.086, 7.281, 12.104], [9.079, 9.995, 8.537], [3.467, 5.588, 7.412], [7.79, 6.24, 5.212], [2.524, 7.428, 5.586], [0.857, 7.606, 7.524], [3.625, 1.691, 6.663], [9.263, 5.832, 5.794], [2.271, 10.199, 15.937], [0.881, 7.696, 10.741], [9.06, 7.044, 15.823], [3.37, 8.676, 13.591], [7.31, 6.557, 11.56], [1.061, 4.887, 7.761], [7.592, 5.092, 15.001], [0.24, 6.236, 8.154], [2.949, 3.075, 7.15], [9.174, 3.035, 7.891], [0.988, 7.881, 5.922], [7.764, 5.053, 11.177], [1.975, 3.947, 11.09], [4.939, 6.402, 5.263], [7.831, 2.153, 5.834], [0.129, 1.697, 11.495], [0.467, 6.461, 9.749], [4.55, 7.909, 7.344], [5.132, 1.94, 10.113], [6.599, 3.22, 7.891], [0.977, 0.293, 7.805], [2.572, 4.368, 8.024], [6.402, 2.447, 11.005], [0.058, 10.293, 9.056], [10.462, 5.692, 12.573], [7.438, 8.984, 10.394], [10.41, 6.859, 5.202], [9.719, 4.461, 16.558], [3.802, 6.824, 6.379], [7.747, 2.307, 10.077], [9.294, 2.764, 6.268], [8.022, 4.838, 9.579], [5.089, 1.95, 5.996], [6.498, 7.763, 10.895], [2.684, 4.272, 9.661], [7.906, 3.385, 8.868], [10.313, 0.903, 10.169], [3.947, 0.714, 7.897], [1.35, 1.028, 12.347], [9.305, 6.053, 7.418], [0.562, 9.042, 9.946], [6.349, 5.993, 7.373], [0.614, 3.105, 10.891], [2.81, 1.637, 12.694], [7.565, 9.588, 8.867], [6.233, 4.165, 5.437], [10.2, 5.496, 14.155], [6.339, 5.727, 5.767], [6.504, 0.295, 8.642], [4.957, 0.561, 9.192], [9.135, 5.398, 15.416], [2.498, 0.951, 5.752], [7.126, 8.416, 7.848], [6.422, 2.822, 6.304], [9.533, 4.225, 5.542], [9.204, 4.902, 11.9], [5.646, 7.168, 9.658], [1.442, 5.14, 12.072], [4.38, 9.872, 10.158], [5.906, 7.376, 8.079], [1.592, 3.653, 21.349], [8.72, 4.898, 21.17], [4.046, 6.409, 15.637], [8.79, 7.048, 25.37], [5.316, 0.151, 21.416], [1.786, 8.302, 23.785], [6.398, 1.737, 21.545], [1.79, 0.328, 23.98], [3.539, 9.714, 24.269], [5.289, 8.302, 23.787], [3.134, 8.074, 16.02], [0.042, 5.898, 25.793], [3.539, 3.091, 25.74], [8.789, 5.576, 23.983], [0.039, 8.338, 25.742], [5.288, 3.052, 23.784], [7.035, 3.09, 25.739], [7.038, 8.34, 25.745], [3.54, 0.651, 25.794], [7.249, 1.704, 18.724], [0.016, 4.574, 22.207], [10.139, 7.334, 20.324], [3.539, 4.463, 24.269], [0.039, 9.713, 24.272], [7.907, 9.765, 13.412], [3.442, 4.194, 22.142], [0.04, 3.09, 25.738], [7.038, 0.651, 25.798], [1.79, 3.053, 23.784], [0.092, 9.58, 22.081], [9.764, 9.884, 15.496], [3.54, 5.9, 25.796], [3.499, 10.012, 22.197], [8.788, 8.302, 23.787], [5.291, 0.327, 23.979], [0.441, 3.884, 18.108], [5.068, 3.473, 19.473], [5.288, 5.577, 23.98], [2.178, 8.434, 20.25], [7.039, 9.713, 24.273], [9.405, 1.751, 12.551], [1.791, 7.048, 25.367], [5.286, 3.444, 21.568], [5.04, 0.164, 19.404], [5.928, 5.28, 18.894], [8.788, 0.326, 23.984], [7.0, 9.386, 22.119], [5.29, 1.798, 25.367], [4.975, 8.493, 20.778], [8.789, 1.798, 25.369], [5.289, 7.048, 25.369], [7.038, 5.901, 25.793], [3.886, 1.81, 21.165], [3.727, 1.913, 19.194], [2.149, 3.238, 19.196], [0.04, 0.651, 25.794], [1.79, 1.8, 25.367], [7.667, 4.771, 19.52], [3.818, 0.406, 12.402], [8.887, 8.688, 21.56], [7.038, 4.464, 24.269], [10.279, 4.258, 19.858], [0.04, 4.464, 24.268], [4.657, 9.051, 16.945], [7.05, 4.378, 22.197], [2.537, 7.839, 17.896], [3.909, 8.943, 19.067], [1.792, 5.578, 23.977], [5.865, 7.225, 21.917], [3.535, 8.341, 25.739], [8.788, 3.052, 23.785], [1.792, 10.462, 21.274], [1.235, 2.344, 16.61], [8.733, 10.219, 20.13], [3.906, 1.733, 17.026], [6.549, 4.0, 11.535], [6.488, 1.485, 12.307], [2.557, 1.418, 15.974], [3.048, 3.006, 11.888], [5.216, 7.296, 18.55], [5.471, 4.501, 16.881], [5.403, 8.259, 12.024], [10.14, 8.422, 16.212], [8.743, 2.562, 20.882], [7.832, 6.905, 21.469], [10.422, 8.626, 17.867], [2.514, 0.203, 19.346], [0.932, 5.896, 18.06], [7.705, 1.532, 14.958], [6.371, 7.937, 17.052], [1.065, 1.761, 21.344], [6.284, 7.397, 15.312], [2.932, 2.009, 14.275], [9.918, 1.904, 18.55], [5.104, 4.484, 14.091], [7.183, 6.411, 17.549], [5.293, 5.708, 20.817], [3.779, 9.084, 11.943], [7.565, 9.132, 17.288], [7.919, 0.954, 13.393], [8.629, 1.438, 19.616], [5.699, 5.394, 15.368], [1.231, 6.994, 19.506], [1.118, 7.85, 15.467], [1.968, 5.793, 20.481]]}, "structure_after_r2SCAN": {"cell_angstrom": [10.5, 10.5, 31.0], "elements": "Si O O O O O O O O O Si Si O Si O O O O O Si O O Si Si Si O O Si O O O O O Si Si Si Si O O O Si O Si O O Si O Si O O O O O O O Si Si O O Si O Si Si O O Si O O O O O Si Hf Hf O Hf Hf O O O Hf O Hf O O O O O O O O O O O Hf Hf O O O O O O O O O O O Hf O O O Hf O Hf Hf O Hf O O Hf O Hf Hf O O Hf O O Hf O O Hf Hf O Hf O O O Hf O Hf O O Hf O O O O O Mo O O O O Tc O O O O O O Mo O O O O O O O Mo O Mo Tc Mo Mo O O", "tags": "010010000000111110100001100110100011110101010110101010110010011000011110111212122212222222211122112221121221121212111212122211122111212111121221111111111111111111111111111111111", "positions_angstrom": [[1.001, 0.464, 6.2], [2.524, 8.0, 11.109], [0.733, 9.462, 5.573], [10.414, 1.648, 5.858], [0.105, 7.36, 12.056], [9.079, 9.995, 8.537], [3.467, 5.588, 7.412], [7.79, 6.24, 5.212], [2.524, 7.428, 5.586], [0.857, 7.606, 7.524], [3.625, 1.691, 6.663], [9.263, 5.832, 5.794], [2.558, 10.572, 15.994], [0.92, 7.72, 10.704], [9.429, 7.347, 15.707], [3.449, 8.856, 13.539], [7.31, 6.53, 11.558], [1.061, 4.887, 7.761], [7.912, 5.38, 14.884], [0.24, 6.236, 8.154], [2.949, 3.075, 7.15], [9.174, 3.035, 7.891], [0.988, 7.881, 5.922], [7.811, 5.032, 11.221], [2.004, 3.997, 11.051], [4.939, 6.402, 5.263], [7.831, 2.153, 5.834], [0.157, 1.778, 11.533], [0.467, 6.477, 9.735], [4.55, 7.909, 7.344], [5.156, 1.939, 10.101], [6.599, 3.22, 7.891], [0.977, 0.293, 7.805], [2.572, 4.368, 8.024], [6.451, 2.394, 11.002], [0.059, 10.315, 9.071], [10.539, 5.776, 12.535], [7.452, 8.962, 10.379], [10.41, 6.859, 5.202], [10.041, 4.83, 16.571], [3.802, 6.824, 6.379], [7.771, 2.268, 10.038], [9.294, 2.764, 6.268], [8.042, 4.816, 9.609], [5.089, 1.95, 5.996], [6.513, 7.743, 10.896], [2.729, 4.302, 9.632], [7.906, 3.385, 8.868], [10.398, 0.882, 10.244], [3.947, 0.714, 7.897], [1.344, 1.241, 12.514], [9.305, 6.053, 7.418], [0.614, 9.048, 9.886], [6.349, 5.993, 7.373], [0.642, 3.151, 10.844], [2.883, 1.722, 12.664], [7.565, 9.588, 8.867], [6.233, 4.165, 5.437], [10.459, 5.633, 14.117], [6.339, 5.727, 5.767], [6.504, 0.295, 8.642], [4.97, 0.568, 9.182], [9.419, 5.685, 15.397], [2.498, 0.951, 5.752], [7.126, 8.416, 7.848], [6.422, 2.822, 6.304], [9.533, 4.225, 5.542], [9.268, 4.956, 11.921], [5.663, 7.147, 9.653], [1.498, 5.227, 11.978], [4.428, 9.822, 10.079], [5.906, 7.376, 8.079], [2.135, 4.13, 21.265], [9.232, 5.44, 21.008], [4.454, 6.887, 15.694], [9.32, 7.582, 25.202], [5.866, 0.642, 21.297], [2.316, 8.837, 23.617], [6.925, 2.251, 21.323], [2.319, 0.862, 23.812], [4.069, 10.249, 24.101], [5.818, 8.837, 23.619], [3.432, 8.497, 15.994], [0.572, 6.433, 25.625], [4.068, 3.626, 25.572], [9.319, 6.11, 23.816], [0.569, 8.872, 25.574], [5.817, 3.586, 23.616], [7.565, 3.625, 25.572], [7.568, 8.875, 25.577], [4.07, 1.186, 25.626], [7.786, 2.237, 18.532], [0.54, 5.094, 22.031], [10.645, 7.799, 20.214], [4.069, 4.998, 24.101], [0.569, 10.247, 24.104], [8.155, 9.706, 13.235], [3.982, 4.718, 21.99], [0.569, 3.624, 25.57], [7.568, 1.185, 25.63], [2.319, 3.587, 23.616], [0.594, 10.09, 21.924], [10.052, 10.216, 15.222], [4.069, 6.435, 25.628], [4.038, 10.518, 22.028], [9.318, 8.837, 23.619], [5.821, 0.861, 23.812], [0.952, 4.375, 18.01], [5.582, 3.948, 19.324], [5.818, 6.112, 23.813], [2.686, 8.891, 20.189], [7.568, 10.248, 24.106], [9.378, 1.864, 12.517], [2.32, 7.582, 25.199], [5.816, 3.956, 21.418], [5.538, 0.642, 19.277], [6.366, 5.759, 18.72], [9.318, 0.861, 23.817], [7.532, 9.942, 21.967], [5.819, 2.333, 25.2], [5.502, 8.964, 20.658], [9.319, 2.333, 25.201], [5.818, 7.583, 25.202], [7.567, 6.436, 25.626], [4.397, 2.327, 21.048], [4.232, 2.403, 19.093], [2.66, 3.726, 19.077], [0.569, 1.185, 25.626], [2.32, 2.334, 25.199], [8.133, 5.421, 19.343], [3.74, 0.454, 12.152], [9.382, 9.205, 21.436], [7.567, 4.998, 24.101], [10.716, 4.78, 19.683], [0.57, 4.998, 24.1], [5.053, 9.524, 16.697], [7.547, 4.95, 22.025], [2.956, 8.327, 17.87], [4.401, 9.438, 19.017], [2.322, 6.112, 23.809], [6.366, 7.663, 21.791], [4.065, 8.876, 25.571], [9.318, 3.587, 23.617], [2.294, 10.958, 21.178], [1.713, 2.834, 16.452], [9.238, 10.756, 19.99], [4.365, 2.092, 16.924], [6.648, 3.922, 11.581], [6.53, 1.356, 12.24], [2.977, 1.768, 15.938], [3.088, 3.076, 11.826], [5.714, 7.843, 18.372], [5.725, 4.799, 16.732], [5.436, 8.283, 12.009], [10.395, 8.812, 16.075], [9.223, 3.134, 20.718], [8.319, 7.436, 21.331], [10.707, 9.15, 17.689], [3.015, 0.679, 19.238], [1.439, 6.385, 17.928], [7.628, 1.296, 14.921], [6.671, 8.383, 16.72], [1.566, 2.253, 21.199], [6.622, 7.826, 14.996], [3.361, 2.091, 14.16], [10.468, 2.374, 18.453], [5.387, 4.98, 13.988], [7.334, 6.7, 17.084], [5.76, 6.22, 20.626], [3.809, 9.11, 11.862], [8.056, 9.378, 16.957], [7.986, 0.878, 13.335], [9.128, 1.973, 19.483], [6.044, 5.788, 15.311], [1.741, 7.451, 19.421], [1.403, 8.226, 15.416], [2.486, 6.236, 20.364]]}, "run_times": ["melt and quench of 2 cells with the learned potential PET-MAD, 64 runs (177 atoms): 2,484 to 8,202 s each on 4 vCPUs (AMD EPYC, Intel Xeon).", "r²SCAN relaxation, 128 runs (177 atoms): 149 to 1,150 s each on 16 vCPUs (AMD EPYC, Intel Xeon).", "HSE06 single point, 4 runs (177 atoms): 838 to 1,922 s each on 16 vCPUs (AMD EPYC, Intel Xeon)."]}